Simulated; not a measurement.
{"formula": "NaFe2(HPO4)(PO4)", "space_group": "P-1", "property": "band gap", "method": {"name": "HSE06, without phonons or spin–orbit coupling", "program": "dft", "known_error": "In our tests on 44 magnetic insulators of 3d metals, HSE06 missed the measured gap, mostly an edge of absorption, by 0.7 eV on average, and was usually too wide."}, "notes": ["The least direct gap is taken within one spin.", "HSE06's band edges were sought on its k-mesh, at points where the ground state's bands lie at or near their edges, and where its own levels pointed to a narrower gap. So a place that symmetry doesn't fix is usually taken from those bands, and is only rough.", "Excitations within a partly filled d shell can absorb light far below this gap.", "Coordinates of k are in the reciprocal axes of the conventional cell.", "The remaining notes are on the crystal's structure and ground state.", "r²SCAN+U can choose the wrong magnetic order, or give one to a crystal that really has none."], "structure": {"cell": {"a": 5.192, "b": 8.502, "c": 8.865, "alpha": 94.52, "beta": 100.7, "gamma": 105.29}, "sites": [["Na", "2i", 0.0744, 0.313, 0.3132], ["Fe", "2i", 0.1839, 0.8804, 0.0931], ["Fe", "2i", 0.2779, 0.3961, 0.7271], ["H", "2i", 0.4257, 0.9383, 0.624], ["P", "2i", 0.3518, 0.7473, 0.4264], ["P", "2i", 0.3782, 0.2571, 0.063], ["O", "2i", 0.1002, 0.6004, 0.365], ["O", "2i", 0.1896, 0.1184, 0.1289], ["O", "2i", 0.207, 0.2587, 0.899], ["O", "2i", 0.3036, 0.8238, 0.5841], ["O", "2i", 0.3478, 0.7736, 0.9469], ["O", "2i", 0.38, 0.8793, 0.3172], ["O", "2i", 0.3892, 0.3085, 0.5395], ["O", "2i", 0.4168, 0.4177, 0.166]], "relaxed_in": "r²SCAN+U (U = 2.5 eV on Fe)", "starting_structure": "a measured one from the Crystallography Open Database"}, "values": {"band_gap_eV": 3.74, "gap_type": "between opposite spins", "valence_top_at": "near k = (0.16, −0.47, 0.29)", "conduction_bottom_at": "Γ", "least_direct_gap_eV": 3.83, "least_direct_gap_at": "Γ", "sizes_of_the_largest_moments_within_atomic_spheres_μB": {"Fe": 3.36}}, "ground_state": {"method": "r²SCAN+U", "program": "dft", "energy_above_hull_meV_per_atom": 22, "band_gap_eV": 3.02, "magnetic_order": "ferrimagnetic"}, "notes_on_the_results": {"notes": ["The valence top is in the spin of the positive moments, and the conduction bottom in the other.", "The remaining notes are on the crystal's structure and ground state.", "Its opposed Fe moments are equal, as in an antiferromagnet, and it counts as ferrimagnetic only because no symmetry relates their sites."]}, "run_times": {"this_property": ["HSE06 single point with band energies (28 atoms, 18 k-points, bands at 8 k-points, spin-polarised): 75 s on 16 vCPUs (AMD EPYC)."]}}